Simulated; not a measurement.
{"material": "BiScO₃/Ba₀.₅Pb₀.₅HfO₃ on BiScO₃(001)", "family": "junctions of perovskite oxides", "design": {"substrate": "BiScO3", "face": "001", "first": "BiScO3", "second": "Ba0.5Pb0.5HfO3"}, "junction": "BiScO₃/Ba₀.₅Pb₀.₅HfO₃ on BiScO₃(001)", "structure": "perovskite", "substrate": "BiScO₃", "face": "(001)", "method": {"program": "dft", "version": "0.2.0 for most permittivities and relaxations of superlattices", "settings": "PAW at 520 eV. Each layer is relaxed in r²SCAN as a strained bulk crystal. Its band edges are those of a dielectric-dependent hybrid, which is PBE0 with its share of exact exchange set once to the inverse of the layer's electronic permittivity in r²SCAN. r²SCAN adds the shifts from a finer k-mesh and from spin–orbit coupling. The potentials at the atoms of an r²SCAN superlattice line up the two layers, whose middles are held while the interfaces relax, and the barriers are the mean of its two interfaces'."}, "check_against_measurements": {"summary": "The barrier for holes was compared with five measured junctions (Schafranek et al., 2011; Treske et al., 2015; Baniecki et al., 2017; Kim et al., 2019; Hoffmann et al., 2026), which are too few for a verdict. Two of the five are photoemission values that their authors think 0.3 and 0.4 eV too small, and two more junctions were left out since laboratories disagree. Its mean error was 0.58 eV in a value, more than the measured values' mean size of 0.34 eV, and 0.43 eV in a change between two junctions, which beats predicting no change (0.73 eV) only through one of the five. Two barriers calculated as 1.1 eV were measured as 0.16 and 0.30 eV, and one calculated as −0.54 eV as 0.15 eV. HSE06, which hadn't been chosen beforehand, did better on the same five, with 0.37 eV in a value and 0.16 eV in a change. The barrier for electrons did worse than predicting no change, with a mean error of 1.2 eV on six junctions, whose values were derived from valence offsets and gaps, or from tunnelling fits that their authors call underestimates (Kim et al., 2017 and 2019; Cho et al., 2021). Alloys and the gaps are unchecked.", "properties": {"barrier for holes": {"bar": "missed, with too few cases, an error in a change of 0.43 eV, against a bar of 0.35 and 0.73 for predicting no change, and an error in a value of 0.58 eV, against a bar of 0.17", "least_change_taken_as_resolved": "0.75 eV"}}, "failed": {"barrier for electrons": "an error in a change of 0.83 eV, against a bar of 0.13 and 0.27 for predicting no change"}}, "warnings": "An alloy is one small ordered cell, the interfaces are undoped, and the atoms don't vibrate. Whether a layer could be grown, or would relax its strain, separate or take another structure, is untested. Each bulk layer keeps a centre of inversion, so a ferroelectric is calculated unpolarised. The superlattice's free planes can polarise. In five junctions with a titanate, barring their moves in the plane changed the r²SCAN line-up by up to 0.05 eV. Relaxed in the DFT code's r²SCAN, eleven alloys' lattice constants lay from 0.1% below to 0.8% above the interpolated ones, so an alloy's strains can be out by that much. Two B cations in equal amounts are in rock-salt order, whose gap may be far from a random alloy's. The layers share an AO plane at one interface and a BO₂ plane at the other, and the barriers are the mean of the two. Those planes leave no charge even where the cations' valences differ, so any electron gas is left out.", "definitions": "The barrier for electrons is the second layer's conduction edge less the first's, and that for holes is the first's valence edge less the second's. Of the four methods, the last is the result, and the only one that the check against measurements speaks of. The substrate only sets the lattice in the plane. Strain is positive under tension, against a lattice that in an alloy is interpolated linearly between calculated ones.", "barriers_from_the_first_layer_into_the_second_eV": {"r²SCAN": {"electrons": 0.327, "holes": 0.273}, "HSE06": {"electrons": 0.281, "holes": 0.288}, "dielectric-dependent hybrid": {"electrons": 0.376, "holes": 0.4}, "that hybrid with spin–orbit coupling": {"electrons": 0.091, "holes": 0.365}}, "calculated_alignment": "between straddling and staggered, as one barrier is under 0.1 eV", "layers": [{"material": "BiScO₃", "is_an_ordered_model_of_an_alloy": false, "strains_along_the_cell_vectors_in_the_plane_percent": [0.0, 0.0], "principal_strains_in_the_plane_percent": [0.0, 0.0], "strain_along_the_growth_percent": -0.16, "mean_bonds_A": {"Sc–O": 2.121}, "mean_B_O_B_angles_degrees": {"in the plane": 143.6, "across the plane": 142.8}, "electronic_permittivity_r2scan": 6.05, "share_of_exact_exchange": 0.165, "orbitals_of_the_edges_r2scan": {"valence": {"O 2p": 0.789, "Sc 4s": 0.006, "Sc 3d": 0.02, "Bi 6s": 0.156, "Bi 6p": 0.023}, "conduction": {"O 2s": 0.134, "O 2p": 0.118, "Sc 3s": 0.005, "Sc 4s": 0.014, "Sc 3d": 0.204, "Bi 6p": 0.523}}, "gap_eV": {"r²SCAN": 3.247, "HSE06": 3.88, "dielectric-dependent hybrid": 3.983, "that hybrid with spin–orbit coupling": 3.488}, "structure_before_relaxing_A": {"symbols": ["O", "O", "O", "O", "O", "O", "O", "O", "O", "O", "O", "O", "Sc", "Sc", "Sc", "Sc", "Bi", "Bi", "Bi", "Bi"], "cell": [[5.697, 0.0, 0.0], [0.0, 5.697, 0.0], [0.0, 0.0, 8.057]], "positions": [[1.281825, 1.566675, -0.201419], [4.130325, 1.281825, 0.201419], [1.566675, 4.415175, -0.201419], [4.415175, 4.130325, 0.201419], [0.284858, 0.0, 2.01425], [2.563642, 2.8485, 2.01425], [1.281825, 1.566675, 4.229919], [4.130325, 1.281825, 3.827081], [1.566675, 4.415175, 4.229919], [4.415175, 4.130325, 3.827081], [-0.284858, 0.0, 6.04275], [3.133358, 2.8485, 6.04275], [0.0, 0.0, 0.0], [2.8485, 2.8485, 0.0], [0.0, 0.0, 4.0285], [2.8485, 2.8485, 4.0285], [2.8485, 0.0, 2.01425], [0.0, 2.8485, 2.01425], [2.8485, 0.0, 6.04275], [0.0, 2.8485, 6.04275]]}, "structure_after_relaxing_A": {"symbols": ["O", "O", "O", "O", "O", "O", "O", "O", "O", "O", "O", "O", "Sc", "Sc", "Sc", "Sc", "Bi", "Bi", "Bi", "Bi"], "cell": [[5.697, 0.0, 0.0], [0.0, 5.697, 0.0], [0.0, 0.0, 8.04404]], "positions": [[1.068985, 1.7568, 7.595729], [3.917485, 1.0917, 0.448311], [1.779515, 4.6053, 7.595729], [4.628015, 3.9402, 0.448311], [0.65418, 0.176827, 2.01101], [2.19432, 3.025327, 2.01101], [1.068985, 1.7568, 4.470331], [3.917485, 1.0917, 3.573709], [1.779515, 4.6053, 4.470331], [4.628015, 3.9402, 3.573709], [5.04282, -0.176827, 6.03303], [3.50268, 2.671673, 6.03303], [0.0, -0.0, -0.0], [2.8485, 2.8485, -0.0], [0.0, -0.0, 4.02202], [2.8485, 2.8485, 4.02202], [2.891847, -0.20082, 2.01101], [-0.043347, 2.64768, 2.01101], [2.805153, 0.20082, 6.03303], [0.043347, 3.04932, 6.03303]]}}, {"material": "Ba₀.₅Pb₀.₅HfO₃", "is_an_ordered_model_of_an_alloy": true, "strains_along_the_cell_vectors_in_the_plane_percent": [-2.8, -2.8], "principal_strains_in_the_plane_percent": [-2.8, -2.8], "strain_along_the_growth_percent": 2.48, "mean_bonds_A": {"Hf–O": 2.073}, "mean_B_O_B_angles_degrees": {"in the plane": 159.5, "across the plane": 175.0}, "electronic_permittivity_r2scan": 5.08, "share_of_exact_exchange": 0.197, "orbitals_of_the_edges_r2scan": {"valence": {"O 2p": 0.78, "Pb 6s": 0.214}, "conduction": {"O 2s": 0.114, "O 2p": 0.086, "Hf 5s": 0.007, "Hf 6s": 0.008, "Hf 5d": 0.035, "Ba 5s": 0.008, "Ba 6s": 0.05, "Pb 6p": 0.692}}, "gap_eV": {"r²SCAN": 3.847, "HSE06": 4.45, "dielectric-dependent hybrid": 4.759, "that hybrid with spin–orbit coupling": 3.945}, "structure_before_relaxing_A": {"symbols": ["O", "O", "O", "O", "O", "O", "O", "O", "O", "O", "O", "O", "Hf", "Hf", "Hf", "Hf", "Ba", "Pb", "Ba", "Pb"], "cell": [[5.697, 0.0, 0.0], [0.0, 5.697, 0.0], [0.0, 0.0, 8.430339]], "positions": [[1.281825, 1.566675, -0.210776], [4.130325, 1.281825, 0.210776], [1.566675, 4.415175, -0.210776], [4.415175, 4.130325, 0.210776], [0.284826, 0.0, 2.107585], [2.563674, 2.8485, 2.107585], [1.566675, 1.281825, 4.425946], [4.415175, 1.566675, 4.004393], [1.281825, 4.130325, 4.425946], [4.130325, 4.415175, 4.004393], [-0.284826, 0.0, 6.322754], [3.133326, 2.8485, 6.322754], [0.0, 0.0, 0.0], [2.8485, 2.8485, 0.0], [0.0, 0.0, 4.21517], [2.8485, 2.8485, 4.21517], [2.8485, 0.0, 2.107585], [0.0, 2.8485, 2.107585], [2.8485, 0.0, 6.322754], [0.0, 2.8485, 6.322754]]}, "structure_after_relaxing_A": {"symbols": ["O", "O", "O", "O", "O", "O", "O", "O", "O", "O", "O", "O", "Hf", "Hf", "Hf", "Hf", "Ba", "Pb", "Ba", "Pb"], "cell": [[5.697, 0.0, 0.0], [0.0, 5.697, 0.0], [0.0, -0.024539, 8.49332]], "positions": [[1.164885, 1.66019, 8.443168], [4.021257, 1.174011, 0.033358], [1.675743, 4.49845, 8.459961], [4.532115, 4.012272, 0.050151], [0.0528, -0.006135, 2.12333], [2.716688, 2.842365, 2.12333], [1.675743, 1.161742, 4.280018], [4.532115, 1.672459, 4.196509], [1.164885, 4.000002, 4.296811], [4.021257, 4.510719, 4.213302], [5.6442, -0.018404, 6.36999], [2.980312, 2.830096, 6.36999], [0.0, -0.0, 0.0], [2.8485, 2.8485, -0.0], [0.0, -0.012269, 4.24666], [2.8485, 2.836231, 4.24666], [2.861431, -0.006135, 2.12333], [0.092647, 2.842365, 2.12333], [2.835569, -0.018404, 6.36999], [-0.092647, 2.830096, 6.36999]]}}], "superlattice": {"thicknesses_A": {"Ba₀.₅Pb₀.₅HfO₃": 23.4, "BiScO₃": 26.1}, "atoms_held": [1, 3, 6, 8, 11, 14, 17, 20, 23, 26, 29, 31, 34, 36, 39, 42, 45, 48, 51, 53, 56, 59, 63, 66, 70, 73, 76, 79, 82, 85, 89, 92, 95, 98, 102, 105, 108, 111, 115, 118], "structure_before_relaxing_A": {"symbols": ["O", "O", "O", "O", "O", "O", "O", "O", "O", "O", "O", "O", "O", "O", "O", "O", "O", "O", "O", "O", "O", "O", "O", "O", "O", "O", "O", "O", "O", "O", "O", "O", "O", "Hf", "Hf", "Hf", "Hf", "Hf", "Hf", "Hf", "Hf", "Hf", "Hf", "Hf", "Ba", "Ba", "Ba", "Pb", "Pb", "Pb", "Ba", "Ba", "Pb", "Pb", "Pb", "O", "O", "O", "O", "O", "O", "O", "O", "O", "O", "O", "O", "O", "O", "O", "O", "O", "O", "O", "O", "O", "O", "O", "O", "O", "O", "O", "O", "O", "O", "O", "O", "O", "O", "O", "O", "O", "O", "O", "Sc", "Sc", "Sc", "Sc", "Sc", "Sc", "Sc", "Sc", "Sc", "Sc", "Sc", "Sc", "Sc", "Bi", "Bi", "Bi", "Bi", "Bi", "Bi", "Bi", "Bi", "Bi", "Bi", "Bi", "Bi", "Bi"], "cell": [[5.697, 0.0, 0.0], [0.0, 5.697, 0.0], [0.0, -0.067482, 49.49976]], "positions": [[1.164885, 1.617247, 49.449608], [1.164885, 1.66019, 8.443168], [1.164885, 1.635651, 16.936488], [4.021257, 1.149472, 8.526678], [4.021257, 1.124933, 17.019998], [1.675743, 4.455507, 49.466401], [1.675743, 4.49845, 8.459961], [1.675743, 4.473911, 16.953281], [4.532115, 3.987733, 8.543471], [4.532115, 3.963194, 17.036791], [0.0528, 5.690865, 2.12333], [0.0528, 5.666326, 10.61665], [0.0528, 5.641787, 19.10997], [2.716688, 2.842365, 2.12333], [2.716688, 2.817826, 10.61665], [2.716688, 2.793287, 19.10997], [1.675743, 1.161742, 4.280018], [1.675743, 1.137203, 12.773338], [1.675743, 1.112664, 21.266658], [4.532115, 1.672459, 4.196509], [4.532115, 1.64792, 12.689829], [4.532115, 1.623381, 21.183149], [1.164885, 4.000002, 4.296811], [1.164885, 3.975463, 12.790131], [1.164885, 3.950924, 21.283451], [4.021257, 4.510719, 4.213302], [4.021257, 4.48618, 12.706622], [4.021257, 4.461641, 21.199942], [5.6442, 5.678596, 6.36999], [5.6442, 5.654057, 14.86331], [2.980312, 2.830096, 6.36999], [2.980312, 2.805557, 14.86331], [2.980312, 2.781018, 23.35663], [0.0, -0.0, 0.0], [0.0, 5.672461, 8.49332], [0.0, 5.647922, 16.98664], [2.8485, 2.823961, 8.49332], [2.8485, 2.799422, 16.98664], [0.0, 5.684731, 4.24666], [0.0, 5.660192, 12.73998], [0.0, 5.635653, 21.2333], [2.8485, 2.836231, 4.24666], [2.8485, 2.811692, 12.73998], [2.8485, 2.787153, 21.2333], [2.861431, 5.690865, 2.12333], [2.861431, 5.666326, 10.61665], [2.861431, 5.641787, 19.10997], [0.092647, 2.842365, 2.12333], [0.092647, 2.817826, 10.61665], [0.092647, 2.793287, 19.10997], [2.835569, 5.678596, 6.36999], [2.835569, 5.654057, 14.86331], [5.604353, 2.830096, 6.36999], [5.604353, 2.805557, 14.86331], [5.604353, 2.781018, 23.35663], [1.068985, 1.689318, 24.919329], [1.068985, 1.689318, 32.963369], [1.068985, 1.689318, 41.007409], [3.917485, 1.024218, 25.815951], [3.917485, 1.024218, 33.859991], [3.917485, 1.024218, 41.904031], [3.917485, 1.0917, 0.448311], [1.779515, 4.537818, 24.919329], [1.779515, 4.537818, 32.963369], [1.779515, 4.537818, 41.007409], [4.628015, 3.872718, 25.815951], [4.628015, 3.872718, 33.859991], [4.628015, 3.872718, 41.904031], [4.628015, 3.9402, 0.448311], [0.65418, 0.109345, 27.37865], [0.65418, 0.109345, 35.42269], [0.65418, 0.109345, 43.46673], [2.19432, 2.957845, 27.37865], [2.19432, 2.957845, 35.42269], [2.19432, 2.957845, 43.46673], [1.068985, 1.689318, 29.837971], [1.068985, 1.689318, 37.882011], [1.068985, 1.689318, 45.926051], [3.917485, 1.024218, 28.941349], [3.917485, 1.024218, 36.985389], [3.917485, 1.024218, 45.029429], [1.779515, 4.537818, 29.837971], [1.779515, 4.537818, 37.882011], [1.779515, 4.537818, 45.926051], [4.628015, 3.872718, 28.941349], [4.628015, 3.872718, 36.985389], [4.628015, 3.872718, 45.029429], [5.04282, 5.452691, 23.35663], [5.04282, 5.452691, 31.40067], [5.04282, 5.452691, 39.44471], [5.04282, 5.452691, 47.48875], [3.50268, 2.604191, 31.40067], [3.50268, 2.604191, 39.44471], [3.50268, 2.604191, 47.48875], [0.0, 5.629518, 25.36764], [0.0, 5.629518, 33.41168], [0.0, 5.629518, 41.45572], [2.8485, 2.781018, 25.36764], [2.8485, 2.781018, 33.41168], [2.8485, 2.781018, 41.45572], [2.8485, 2.8485, 0.0], [0.0, 5.629518, 29.38966], [0.0, 5.629518, 37.4337], [0.0, 5.629518, 45.47774], [2.8485, 2.781018, 29.38966], [2.8485, 2.781018, 37.4337], [2.8485, 2.781018, 45.47774], [2.891847, 5.428698, 27.37865], [2.891847, 5.428698, 35.42269], [2.891847, 5.428698, 43.46673], [5.653653, 2.580198, 27.37865], [5.653653, 2.580198, 35.42269], [5.653653, 2.580198, 43.46673], [2.805153, 0.133338, 23.35663], [2.805153, 0.133338, 31.40067], [2.805153, 0.133338, 39.44471], [2.805153, 0.133338, 47.48875], [0.043347, 2.981838, 31.40067], [0.043347, 2.981838, 39.44471], [0.043347, 2.981838, 47.48875]]}, "structure_after_relaxing_A": {"symbols": ["O", "O", "O", "O", "O", "O", "O", "O", "O", "O", "O", "O", "O", "O", "O", "O", "O", "O", "O", "O", "O", "O", "O", "O", "O", "O", "O", "O", "O", "O", "O", "O", "O", "Hf", "Hf", "Hf", "Hf", "Hf", "Hf", "Hf", "Hf", "Hf", "Hf", "Hf", "Ba", "Ba", "Ba", "Pb", "Pb", "Pb", "Ba", "Ba", "Pb", "Pb", "Pb", "O", "O", "O", "O", "O", "O", "O", "O", "O", "O", "O", "O", "O", "O", "O", "O", "O", "O", "O", "O", "O", "O", "O", "O", "O", "O", "O", "O", "O", "O", "O", "O", "O", "O", "O", "O", "O", "O", "O", "Sc", "Sc", "Sc", "Sc", "Sc", "Sc", "Sc", "Sc", "Sc", "Sc", "Sc", "Sc", "Sc", "Bi", "Bi", "Bi", "Bi", "Bi", "Bi", "Bi", "Bi", "Bi", "Bi", "Bi", "Bi", "Bi"], "cell": [[5.697, 0.0, 0.0], [0.0, 5.697, 0.0], [0.0, -0.067482, 49.49976]], "positions": [[1.167764, 1.623403, 49.126493], [1.164885, 1.66019, 8.443168], [1.172365, 1.625668, 16.913719], [4.021257, 1.149472, 8.526678], [4.025861, 1.136258, 17.04635], [1.749601, 4.542983, 49.122734], [1.675743, 4.49845, 8.459961], [1.670492, 4.475231, 16.936678], [4.532115, 3.987733, 8.543471], [4.515302, 3.977632, 17.018438], [0.158456, 5.606258, 2.114631], [0.0528, 5.666326, 10.61665], [0.078517, 5.54698, 19.111557], [2.581676, 2.890043, 2.125694], [2.716688, 2.817826, 10.61665], [2.66107, 2.809562, 19.112568], [1.658013, 1.155541, 4.308509], [1.675743, 1.137203, 12.773338], [1.65406, 1.117353, 21.448712], [4.470029, 1.610414, 4.153034], [4.532115, 1.64792, 12.689829], [4.506791, 1.612762, 20.93651], [1.159313, 4.001418, 4.376106], [1.164885, 3.975463, 12.790131], [1.161819, 3.966261, 21.278789], [4.047518, 4.466617, 4.17337], [4.021257, 4.48618, 12.706622], [3.982429, 4.482833, 21.244636], [5.620994, 5.653339, 6.37365], [5.6442, 5.654057, 14.86331], [3.00395, 2.832492, 6.370836], [2.980312, 2.805557, 14.86331], [3.172869, 2.506721, 23.31509], [-0.025826, 0.041744, 0.030572], [0.0, 5.672461, 8.49332], [-0.0016, 5.65614, 16.98286], [2.8485, 2.823961, 8.49332], [2.838942, 2.805639, 16.984389], [-0.000461, 5.6888, 4.26749], [0.0, 5.660192, 12.73998], [-0.015081, 5.650881, 21.22184], [2.823536, 2.829944, 4.228455], [2.8485, 2.811692, 12.73998], [2.864238, 2.809832, 21.217604], [2.859816, 5.684866, 2.137358], [2.861431, 5.666326, 10.61665], [2.852637, 5.667384, 19.131671], [0.069417, 2.930454, 2.173682], [0.092647, 2.817826, 10.61665], [0.07877, 2.884394, 19.095638], [2.835959, 5.674756, 6.365216], [2.835569, 5.654057, 14.86331], [5.584557, 2.86118, 6.393581], [5.604353, 2.805557, 14.86331], [5.704935, 2.784496, 23.361104], [1.098046, 1.677312, 25.136159], [1.068985, 1.689318, 32.963369], [1.076678, 1.686783, 40.995051], [3.872242, 0.94412, 25.596331], [3.917485, 1.024218, 33.859991], [3.924517, 1.031149, 41.909402], [3.984287, 1.116623, 0.148904], [1.832393, 4.566071, 25.022918], [1.779515, 4.537818, 32.963369], [1.776426, 4.534671, 40.994689], [4.641805, 3.840067, 25.752596], [4.628015, 3.872718, 33.859991], [4.628393, 3.879865, 41.914158], [4.67823, 3.928193, 0.203632], [0.644744, 0.071849, 27.399065], [0.65418, 0.109345, 35.42269], [0.672725, 0.112127, 43.454735], [2.215028, 3.000629, 27.404999], [2.19432, 2.957845, 35.42269], [2.192868, 2.962971, 43.458054], [1.085358, 1.684036, 29.837119], [1.068985, 1.689318, 37.882011], [1.120485, 1.664421, 45.95137], [3.935784, 1.03319, 28.910154], [3.917485, 1.024218, 36.985389], [3.938737, 1.028849, 45.039647], [1.79416, 4.537536, 29.834714], [1.779515, 4.537818, 37.882011], [1.788318, 4.546121, 45.915388], [4.631908, 3.874965, 28.920899], [4.628015, 3.872718, 36.985389], [4.661515, 3.866114, 45.057494], [5.274887, 5.755754, 23.314833], [5.042093, 5.450483, 31.400281], [5.04282, 5.452691, 39.44471], [5.124985, 5.428958, 47.477896], [3.515975, 2.608497, 31.404633], [3.50268, 2.604191, 39.44471], [3.476958, 2.622863, 47.452429], [0.088034, 5.591308, 25.370822], [0.0, 5.629518, 33.41168], [0.007163, 5.634266, 41.452503], [2.810643, 2.795048, 25.382138], [2.8485, 2.781018, 33.41168], [2.846119, 2.784164, 41.455107], [2.910846, 2.886763, 0.021099], [-0.014924, 5.628717, 29.395156], [0.0, 5.629518, 37.4337], [0.049311, 5.639636, 45.457908], [2.882879, 2.772668, 29.408064], [2.8485, 2.781018, 37.4337], [2.826723, 2.796595, 45.468939], [2.866223, 5.386346, 27.355589], [2.891847, 5.428698, 35.42269], [2.910651, 5.441285, 43.480721], [5.697845, 2.571066, 27.348622], [5.653653, 2.580198, 35.42269], [5.645597, 2.591965, 43.47239], [3.018095, 0.218985, 23.494457], [2.79741, 0.125139, 31.400168], [2.805153, 0.133338, 39.44471], [2.822429, 0.204605, 47.500116], [0.059917, 2.978017, 31.396289], [0.043347, 2.981838, 39.44471], [-0.015812, 3.032775, 47.516451]]}}, "run_times": ["r²SCAN relaxation of a strained layer in the DFT code, 4 runs (20 atoms): 30 to 92 s each on 16 vCPUs (AMD EPYC, Intel Xeon).", "r²SCAN bands and permittivity of a strained layer in the DFT code, 2 runs (20 atoms): 56 to 167 s each on 16 vCPUs (AMD EPYC, Intel Xeon).", "r²SCAN, HSE06, dielectric-dependent hybrid and spin–orbit levels of a strained layer in the DFT code, 2 runs (20 atoms): 322 to 326 s each on 16 vCPUs (Intel Xeon).", "r²SCAN relaxation of the superlattice (120 atoms): 496 s on 16 vCPUs (Intel Xeon)."]}